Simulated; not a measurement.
{"formula": "LiCoAsO4", "space_group": "P2_1/m", "property": "magnetic ground state among collinear orders", "method": {"name": "r²SCAN+U (U = 2.3 eV on Co)", "program": "dft", "known_error": "On oxides and halides with a U in our tests, it told rightly whether a magnet has a net moment or is an antiferromagnet in 158 of 184, missed measured ordered moments by 0.3 μB on average, and gave an order to 10 of 11 that really have none. Its competing phases and elements may have used any of our builds. Put on one zero, their energies agreed within 0.13 meV per atom in nine of ten, but about one magnetic run in fifty ended in another state."}, "notes": ["The moments are spins alone, and a site's is that within a sphere whose radius is about 0.4 of its atom's shortest bond.", "A label such as O1 counts that element's sites, in the structure's order.", "In our tests on oxides, the gap in r²SCAN with a U missed measured ones by 0.5 eV on average, and was about as often too wide as too narrow.", "With a U, an order of the d orbitals can distort a crystal far more than it really does."], "caution": "Some of these results are doubtful; see the notes after them.", "values": {"magnetic_order": "antiferromagnetic", "kind_of_order_is_decided_in_this_method": true, "net_moment_μB_per_formula_unit": 0.0, "site_moments_μB": {"Co": [2.61, -2.61], "O1": [0.03, -0.03], "O2": [0.05, -0.05]}, "list_of_orders": [{"order": "the ground state's order (spins opposed in none of the Co–Co pairs at 3.12 Å and half at 5.09 Å)", "energy_meV_per_magnetic_atom": -5.7}, {"order": "spins opposed in none of the Co–Co pairs at 3.12 Å and all at 5.09 Å", "energy_meV_per_magnetic_atom": -5.1}, {"order": "spins opposed in half of the Co–Co pairs at 3.12 Å and half at 5.09 Å", "energy_meV_per_magnetic_atom": -4.3}, {"order": "spins opposed in all of the Co–Co pairs at 3.12 Å and none at 5.09 Å", "energy_meV_per_magnetic_atom": -3.2}, {"order": "parallel spins", "energy_meV_per_magnetic_atom": 0}]}, "structure": {"cell": {"a": 5.085, "b": 6.247, "c": 5.094, "beta": 113.02}, "sites": [["Li", "2e", 0.3347, 0.25, 0.6658], ["Co", "2a", 0, 0, 0], ["As", "2e", 0.6512, 0.25, 0.3515], ["O", "2e", 0.2865, 0.25, 0.2456], ["O", "2e", 0.7613, 0.25, 0.7168], ["O", "4f", 0.2394, 0.528, 0.7604]], "relaxed_in": "r²SCAN+U (U = 2.3 eV on Co)", "starting_structure": "a calculated one from the Alexandria database"}, "ground_state": {"method": "r²SCAN+U", "program": "dft", "energy_above_hull_meV_per_atom": 0}, "notes_on_the_results": {"notes": ["By their coarse meshes of k-points, the list's energies can be several meV off.", "The crystal's structure is within 0.1 Å of space group Cmcm.", "The crystal's relaxation began in space group Cmcm with 14 atoms in the primitive cell, and didn't keep that symmetry.", "Spins are parallel out to 3.12 Å, and opposed in half of the Co–Co pairs at 5.09 Å and in all at 5.62 Å. The spins form alternating (100) layers, 4.7 Å apart.", "This is the lowest state found from 13 collinear starts. The list's distances and energies, per Co, are from rougher runs with fewer k-points, on the structure relaxed from parallel spins. With the full k-points, and relaxed only where that promised a gain, this state lies 5.6 meV per Co below parallel spins. Relaxing this order promised next to no gain, so its structure is the one to which the parallel start relaxed. The list leaves out further states, from −2.7 up.", "The electrons with a U may settle in several states, and this is the lowest that a search found in this cell. The orbitals with a U have less symmetry than the starting structure, and the atoms were free to follow."]}}